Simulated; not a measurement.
{"formula": "Li2Mg3GeSi", "space_group": "R3m", "property": "effective masses", "method": {"name": "r²SCAN without spin–orbit coupling or phonons, as the bare bands' conductivity masses, averaged over each edge's carriers at 300 K", "program": "The DFT code and BoltzTraP2 26.3.1", "known_error": "In our tests against HSE06 with spin–orbit coupling, r²SCAN's mean masses were 8% off for the electrons of 12 semiconductors and 13% off for the holes of nine, which were mostly too light."}, "notes": ["A carrier's mass is the harmonic mean over directions.", "The distance to the next band is the least at one k-point, among the states within 0.1 eV of the edge.", "Spin–orbit coupling splits a degenerate valence top, and can make the holes' density-of-states mass lighter.", "Coordinates of k are in the reciprocal axes of the conventional cell."], "caution": "Some of these results are doubtful; see the notes after them.", "structure": {"cell": {"a": 4.494, "c": 22.138}, "sites": [["Li", "3a", 0, 0, 0], ["Li", "3a", 0, 0, 0.3774], ["Mg", "3a", 0, 0, 0.1195], ["Mg", "3a", 0, 0, 0.6167], ["Mg", "3a", 0, 0, 0.8622], ["Ge", "3a", 0, 0, 0.2453], ["Si", "3a", 0, 0, 0.7397]], "relaxed_in": "r²SCAN", "starting_structure": "a calculated one, made by putting other elements into a structure from the Materials Project or the Crystallography Open Database and relaxing it with the learned potential PET-OMat"}, "values": {"electron_mass_mₑ": 0.3, "electron_masses_by_direction_mₑ": {"in the ab plane": 0.28, "along c": 0.33}, "electron_density_of_states_mass_mₑ": 0.66, "effective_density_of_conduction_states_at_300_K_per_cm3": 1.3e+19, "conduction_bottom_at": "zone-boundary point k = (0, 0.5, 1)", "distance_to_the_next_conduction_band_eV": 0.7, "hole_mass_mₑ": 0.34, "hole_masses_by_direction_mₑ": {"in the ab plane": 0.26, "along c": 0.85}, "hole_density_of_states_mass_mₑ": 1.8, "effective_density_of_valence_states_at_300_K_per_cm3": 6.2e+19, "valence_top_at": "Γ", "distance_to_the_next_valence_band_eV": 0.0}, "ground_state": {"method": "r²SCAN", "program": "dft", "energy_above_hull_meV_per_atom": 13, "magnetic_order": "none"}, "notes_on_the_results": {"notes": ["Two bands meet at the valence top, to within 5 meV.", "HSE06 puts the valence top near k = (0, 0.04, 0.4), so the holes' masses may differ from these.", "The remaining notes are on the crystal's structure and ground state.", "In r²SCAN, a gap as narrow as this crystal's is often half the real one, or less."]}, "run_times": {"this_property": ["r²SCAN single point with band energies, 2 runs (7 atoms, 196 k-points): 8 s (bands at 58 k-points) and 9 s (bands at 1 k-point) on 4 vCPUs.", "r²SCAN single point with band energies, 5 runs (7 atoms, 196 k-points): from 7 s (bands at 260 k-points) to 12 s (bands at 320 k-points) on 16 vCPUs (Intel Xeon), summing to 46 s.", "BoltzTraP2, band interpolation and Boltzmann transport (7 atoms, 4 bands, 810 irreducible k-points): 34 s on 4 vCPUs (AMD EPYC).", "Together these used 16 vCPU-minutes."]}}